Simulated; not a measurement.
{"formula": "LiSr3Be3(BO3)3F4", "space_group": "R3m", "property": "elastic stiffness", "method": {"name": "r²SCAN, from the stresses under strains of about 1% with the atoms relaxed, at 0 K", "program": "dft", "known_error": "In our tests of r²SCAN on semiconductors and insulators without moments, the bulk modulus was typically 6% from the measured one (167 crystals), and the shear modulus 4%, mostly too high (57)."}, "notes": ["The constants are the independent ones, in Voigt's notation, with x along a and y in the plane of a and b.", "The first three moduli are a polycrystal's, as Hill's means of Reuss's and Voigt's bounds, and they give the sound speeds and the Debye temperature. The hydrostatic bulk modulus is a single crystal's, in the limit of zero pressure. The minimum conductivity is Cahill's estimate of what vibrations alone would carry in the same solid fully disordered, at high temperature, and isn't the crystal's.", "An elastically stable crystal can still have unstable vibrations.", "The remaining notes are on the crystal's structure and ground state.", "The gap in r²SCAN is typically 20 to 30% too narrow, by our tests."], "structure": {"cell": {"a": 10.45, "c": 8.321}, "sites": [["Li", "3a", 0, 0, -0.0008], ["Sr", "9b", 0.1329, 0.8671, 0.7229], ["Be", "9b", 0.2427, 0.7573, 0.0248], ["B", "9b", 0.1569, 0.8431, 0.2509], ["O", "9b", 0.2315, 0.7685, 0.2139], ["O", "18c", 0.0066, 0.2449, 0.2705], ["F", "3a", 0, 0, 0.3261], ["F", "9b", 0.2449, 0.7551, 0.562]], "relaxed_in": "r²SCAN", "starting_structure": "a calculated one from the Materials Cloud three-dimensional crystals database, as copied in the data set Massive Atomic Diversity"}, "values": {"bulk_modulus_GPa": 73.0, "shear_modulus_GPa": 33.7, "young_modulus_GPa": 87.6, "poisson_ratio": 0.3, "elastically_stable": true, "elastic_constants_GPa": {"C11": 142, "C12": 60.5, "C13": 44.5, "C33": 93.8, "C44": 31.3, "C14": 12.3}, "density_g_per_cm3": 3.48, "hydrostatic_bulk_modulus_GPa": 70.9, "bulk_modulus_bounds_GPa": [70.9, 75.2], "shear_modulus_bounds_GPa": [31.6, 35.8], "universal_anisotropy_index": 0.73, "bulk_over_shear_modulus": 2.17, "young_moduli_along_x_y_z_GPa": [99.0, 99.0, 74.2], "linear_compressibilities_along_x_y_z_per_TPa": [3.28, 3.28, 7.55], "longitudinal_sound_speed_km_per_s": 5.82, "transverse_sound_speed_km_per_s": 3.11, "mean_sound_speed_km_per_s": 3.48, "debye_temperature_K": 460, "minimum_lattice_thermal_conductivity_W_per_m_K": 1.3}, "ground_state": {"method": "r²SCAN", "program": "dft", "energy_above_hull_meV_per_atom": 50, "magnetic_order": "none"}, "run_times": {"this_property": ["r²SCAN relaxation in a fixed cell for the elastic constants, 5 runs (23 atoms, 100 k-points): from 13 s (3 steps) to 32 s (6 steps) on 16 vCPUs (AMD EPYC), summing to 2.1 min."]}}